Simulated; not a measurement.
{"step": "Ru(acac)2(CO)* → Ru(acac)2* + CO*", "abbreviations": {"acac": "acetylacetonate, C5H7O2"}, "face": "CsCl-type RuSi(110)", "about": "Part of a network of reactions for the thermal atomic layer deposition of RuSi on itself. The slab was cut from the crystal at rev-vdW-DF2's lattice (a = 2.931 Å), and is 6.3 Å thick, with its lowest 50% of atoms held and Ru and Si outermost. In rev-vdW-DF2 it had the lowest surface energy of 8 endings of 5 low-index faces that aren't polar, each in its smallest cell, at chemical potentials midway between those of the film's equilibria with its two neighbouring solids. In rev-vdW-DF2's tests of this slab with Cl, CO and an adatom, a finer k-mesh than the energies' moved an energy of adsorption by up to 0.03 eV (1.5%), a wider cell (where the site was the same) by 0.02 eV (1.1%), and more held layers by 0.04 eV (2.2%), where the percentages are of those energies' mean size. The film is taken to be this form of the crystal, though it may grow in another, or be amorphous.", "method": "Plane-wave PAW DFT in our DFT code. rev-vdW-DF2 made the structures and vibrations, from starts that learned potentials proposed, and r²SCAN+rVV10, optB88-vdW and RPBE are single points on those structures. optB88-vdW is close kin to rev-vdW-DF2, so their agreement shows little, and RPBE has no dispersion, so it binds large fragments too weakly. A star marks what is adsorbed. Each fragment is alone in its cell on a clean face, where a film that grows is crowded and rough. Energies are electronic, with no zero-point energy unless they say so. The slab is Ru56Si56, with its lowest 56 atoms held, in a cell of 1.70 nm² by 27.5 Å, with a dipole correction. Its k-mesh is 2×2 shifted for structures and 3×3 for energies, which are extrapolated from a Gaussian smearing of 0.2 eV. Each energy had a search for lower electronic states. rev-vdW-DF2's also tested for a magnet, and the other methods have spin only where it found one. Wavenumbers are with the slab held still, so by the reduced mass the stretch of a bond to one of its atoms is too low, by up to about half where that atom is much the lighter. Reactants and products are each at their lowest found, and apart, from runs that aren't among those timed here. Atoms count as bonded within 1.22 times the sum of their covalent radii plus 0.1 Å, and hollows of different stacking aren't told apart.", "search": "The learned potential PET-MAD began 18 scans and 40 guesses with the bonds half made, and refined the lowest, which it also tried at 24 other places. Another learned potential climbed from 32 copies of the lowest tops. DFT tried 2 of the lowest paths, and a lower one may exist. Moves between sites and conformers are taken to be faster than the step. One calculator jumped between all these structures, which is the likely cause of any warning on its trajectory's energy.", "known_errors": ["Against 15 barriers of small molecules on Ru, Rh, Ir and NiAl, derived from measurements (three are those of functionals that match molecular beams, one of them RPBE), the mean absolute error was 0.41 eV (46% of the mean size) in rev-vdW-DF2, 0.50 (55%) in r²SCAN+rVV10, 0.35 (39%) in optB88-vdW and 0.16 (18%) in RPBE. On average rev-vdW-DF2 put the 7 from the gas 0.56 eV (77%) too low, the 5 splittings on the surface 0.29 eV (31%) too low and the 3 recombinations 0.28 eV (22%) too high. In rev-vdW-DF2, 29 differences between them of over 0.2 eV (0.87 on average) were 58% off, and 86% had the right sign. So rev-vdW-DF2 missed our pass mark (0.2 eV and 25%, with differences under 50% off and 85% right in sign). RPBE met it. Trends between faces are barely tested. No measured case had a halogen, a precursor or a large ligand, or was on Mo or a silicide.", "In all 26 whole reactions that were checked against tabulated enthalpies (of metal halides, carbonyls and RuO₄), all four methods put the way from the gaseous precursor to the film too far uphill, by a mean 1.6 to 1.9 eV a molecule (47% to 57% of the mean size). Their spread doesn't show this error, and how it's shared among the steps is unknown.", "A random 162 steps were searched again on PET-MAD alone, about three times as hard and from another seed. In rev-vdW-DF2 its top was over 0.1 eV lower (about 14% of a typical barrier) in 24, and that much higher in 11. Only 10 of the lower ones were converged saddles that lead to the products, and those were at most 0.5 eV lower.", "As a test of the program alone, VASP made r²SCAN+rVV10 single points on the same structures for 1099 steps of smaller fragments without spin. Its barriers differed from our DFT code's by a mean 0.004 eV (0.6% of their mean size), and by at most 0.03."], "outcome": "The top is a saddle that was converged on DFT's forces, with a negative curvature along its mode. DFT relaxations from its two sides gave the structures before and after it. Those could stop at 0.05 eV/Å, so either may be a shelf and no true minimum.", "top_above_the_reactants_eV": {"r²SCAN+rVV10": 1.22, "optB88-vdW": 1.06, "RPBE": 1.22}, "reaction_energy_eV": {"rev-vdW-DF2": -0.23, "r²SCAN+rVV10": -0.25, "optB88-vdW": -0.16, "RPBE": 0.09, "range": "0.34 eV, 186% of their mean size (0.09 eV without RPBE)", "signs": "differ, but only by RPBE's"}, "rates": {"about": "By transition-state theory, at kT/h over the highest in free energy of the top and the two sides, with no tunnelling, diffusion or count of equivalent paths. Where two fragments meet, a constant is per site, and is to be multiplied by both coverages. The adsorbate's atoms vibrate harmonically on a rigid slab, with imaginary modes and those under 50 cm⁻¹ raised to that, which understates the entropy of what is loosely bound.", "°C": [200, 300, 400], "forward": {"rev-vdW-DF2_zero_point_change_to_the_top_eV": -0.07, "rev-vdW-DF2_prefactor_over_the_top_at_300_°C_per_s": "2.1e+13", "log10_rate_constant_per_s": {"rev-vdW-DF2": [2.4, 4.4, 5.7], "r²SCAN+rVV10": [1.0, 3.2, 4.8], "optB88-vdW": [2.7, 4.6, 6.0], "RPBE": [1.0, 3.2, 4.8], "range": [1.7, 1.4, 1.2], "range_without_RPBE": [1.7, 1.4, 1.2]}}, "backward": {"rev-vdW-DF2_zero_point_change_to_the_top_eV": -0.03, "rev-vdW-DF2_prefactor_over_the_top_at_300_°C_per_s": "1.3e+13", "log10_rate_constant_per_s": {"rev-vdW-DF2": [-0.6, 1.9, 3.6], "r²SCAN+rVV10": [-2.2, 0.5, 2.4], "optB88-vdW": [0.5, 2.7, 4.3], "RPBE": [1.5, 3.5, 5.0], "range": [3.7, 3.0, 2.6], "range_without_RPBE": [2.7, 2.2, 1.9]}}}, "in_rev-vdW-DF2": {"apart": {"Ru(acac)2(CO)*": "Ru to 2 Ru and 1 Si; C to 1 Ru (×2)", "Ru(acac)2*": "Ru to 2 Ru and 2 Si; C to 1 Ru (×2)", "CO*": "C to 1 Ru"}, "along_the_path": {"before": {"eV_against_the_top_on_the_structures_mesh": -0.83, "parting_Ru1–C30_Å": 1.98, "bonded": "Ru to 2 Ru and 1 Si; O to 1 Ru; C to 1 Ru (×2)"}, "top": {"eV_against_the_top_on_the_structures_mesh": 0.0, "parting_Ru1–C30_Å": 2.66, "bonded": "Ru to 2 Ru and 2 Si; O to 1 Ru; C to 1 Ru (×2)"}, "after": {"eV_against_the_top_on_the_structures_mesh": -0.61, "parting_Ru1–C30_Å": 3.51, "bonded": "Ru to 2 Ru and 2 Si; O to 1 Ru; C to 1 Ru (×2)"}}, "at_the_top": {"bonds_to_the_slab_Å": {"Ru1–Si(s)": [2.35, 2.77], "Ru1–Ru(s)": [2.74, 3.13], "O7–Ru(s)": [2.22], "C8–Ru(s)": [2.28], "C30–Ru(s)": [1.9]}, "own_bonds_Å": {"C2–C6": 1.5, "C6–O7": 1.24, "C6–C8": 1.49, "C8–C10": 1.45, "C10–C11": 1.51, "Ru1–O15": 2.05, "C10–O15": 1.27, "C16–C20": 1.5, "Ru1–O21": 2.02, "C20–O21": 1.29, "C20–C22": 1.41, "C22–C24": 1.4, "C24–C25": 1.5, "Ru1–O29": 2.02, "C24–O29": 1.3, "C30–O31": 1.17}, "bader_charge_e": -0.75, "bader_charges_e": {"Ru1": 0.57, "C2": 0.0, "C6": 0.89, "O7": -1.1, "C8": -0.16, "C10": 0.78, "C11": 0.01, "O15": -1.13, "C16": 0.02, "C20": 0.72, "O21": -1.06, "C22": -0.06, "C24": 0.69, "C25": 0.01, "O29": -1.08, "C30": 0.83, "O31": -1.12}, "work_function_eV": {"clean": 5.13, "with_it": 4.14}, "d_band_centre_of_the_bonded_atoms_when_clean_eV": -1.32, "largest_move_of_a_slab_atom_Å": 0.3, "wavenumbers_cm-1": "73i 36 44 52 69 76 81 90 104 107 109 116 122 139 151 156 162 170 175 189 195 211 228 240 257 267 318 346 395 417 426 444 450 462 479 512 536 592 601 624 643 669 772 827 881 918 928 929 982 986 992 999 1003 1005 1011 1016 1147 1171 1192 1256 1315 1331 1340 1342 1344 1353 1396 1397 1401 1410 1414 1417 1420 1426 1460 1475 1501 1577 1908 2903 2924 2932 2934 2991 2992 2992 2994 2997 3031 3031 3049 3057 3099", "structure_Å": "Ru1 0.00 0.00 1.99; C2 -2.97 3.44 3.90; H3 -3.91 4.00 3.70; H4 -2.19 4.14 4.21; H5 -3.19 2.72 4.70; C6 -2.58 2.74 2.63; O7 -1.54 3.10 2.06; C8 -3.48 1.64 2.17; H9 -4.51 1.84 2.48; C10 -3.07 0.34 2.69; C11 -4.11 -0.58 3.27; H12 -3.81 -1.63 3.14; H13 -5.09 -0.42 2.82; H14 -4.18 -0.38 4.35; O15 -1.86 0.01 2.86; C16 1.95 3.22 3.97; H17 1.19 3.48 4.71; H18 1.82 3.90 3.10; H19 2.96 3.37 4.38; C20 1.75 1.81 3.49; O21 0.52 1.50 3.23; C22 2.83 0.92 3.37; H23 3.80 1.27 3.74; C24 2.73 -0.43 3.02; C25 3.81 -1.39 3.41; H26 4.78 -0.89 3.52; H27 3.55 -1.86 4.38; H28 3.90 -2.20 2.67; O29 1.74 -0.96 2.38; C30 -0.82 -2.53 2.01; O31 -0.79 -2.90 3.12; Si(s) 1.22 1.70 0.19; Si(s) -1.11 0.23 -0.06; Ru(s) 1.46 -0.78 -0.19; Ru(s) -0.99 -2.31 0.13; Ru(s) -1.07 2.73 -0.08; Ru(s) -3.49 1.11 -0.04"}}, "notes": ["Whatever has over nine atoms other than H is in a wider cell than the rest. Each energy is taken against its own cell's clean slab."], "run_times": ["a search for a fragment's poses with the learned potential PET-MAD (143 atoms): 1,592 s on 16 vCPUs (AMD EPYC).", "a search for a step's saddles with the learned potential PET-MAD (143 atoms): 3,123 s on 16 vCPUs (AMD EPYC).", "rev-vdW-DF2 search for a saddle and its ends in our DFT code, with the learned potential PET-MAD choosing the steps (143 atoms): 5,343 s on 16 vCPUs (AMD EPYC).", "rev-vdW-DF2 relaxation of a slab in our DFT code (112 atoms): 51 s on 16 vCPUs (AMD EPYC).", "rev-vdW-DF2 single point on a slab in our DFT code, with a search for lower electronic states, 3 runs (112 to 143 atoms): 35 to 1,500 s each on 16 vCPUs (AMD EPYC, Intel Xeon).", "r²SCAN+rVV10 single point on a slab in our DFT code, with a search for lower electronic states, 2 runs (112 to 143 atoms): 280 to 341 s each on 16 vCPUs (AMD EPYC).", "optB88-vdW single point on a slab in our DFT code, with a search for lower electronic states, 2 runs (112 to 143 atoms): 97 to 143 s each on 16 vCPUs (AMD EPYC).", "RPBE single point on a slab in our DFT code, with a search for lower electronic states, 2 runs (112 to 143 atoms): 56 to 178 s each on 16 vCPUs (AMD EPYC, Intel Xeon).", "searches for saddles and their ends with a learned potential, and not DFT (143 atoms): 28 s on one shared H100.", "rev-vdW-DF2 force constants of an adsorbate by finite differences in our DFT code, 6 runs (143 atoms): 915 to 1,471 s each on 16 vCPUs (AMD EPYC, Intel Xeon)."]}